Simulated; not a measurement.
{"material": "amorphous SiO₂/largely crystalline HfO₂ with an oxide layer of 75% Ca and 25% Na", "family": "dipole layers between amorphous silica and largely crystalline hafnia", "design": {"dopant": "Ca", "codopant": "Na", "share": 25}, "added_cations_1e14_per_cm2": {"Ca": 5.44, "Na": 1.81}, "method": "Learned potentials made this structure. NEP89 quenched the two films, and PET-MAD relaxed them, and then, with every mass set to 25 u, melted the middle of the stack at 5000 K, held it at 3200 K for 4.5 ps, cooled it to 1400 K in 9 ps and then to 100 K, and relaxed it. r²SCAN at 500 eV (PAW, Γ point, dipole correction) then relaxed it for up to 12 steps, towards 0.12 eV/Å. Atoms tagged 0 stayed where the potentials put them, and those tagged 2 moved as one body. The undoped stacks' and crystalline oxides' values were calculated beforehand in the DFT code, with the same PAW files. A threshold shift is the vacuum step of a blank, which is the same stack with a layer of HfO₂, less this stack's.", "check_against_measurements": "This method missed its check: for six elements, differences between mean shifts were 0.32 V off, where 0.25 was allowed and predicting no change gives 0.44. That supports a large change's direction, and not its size. The other quantities are unchecked. No measured shift was compared for Ca. No measured shift was compared for Na.", "limits": "There is no silicon channel, gate metal or fixed charge, and the layer was put at the interface by hand. The potentials have no explicit long-range electrostatics. PET-MAD's energies favour large dipoles more than r²SCAN's do, so it probably exaggerates differences between layers. The slab's free faces can set its gap. The melt's height is fixed by an assumed volume for each oxide, which the added thickness mostly repeats.", "note": "This is one small glass. Its step scatters from glass to glass by 0.6 to 1.2 V, depending on the layer, so only the mean of many is a prediction. A state's shares are as the DFT code divides it among the atoms, and another division would give other shares.", "zero_of_the_shifts": "The blank only adds HfO₂ to HfO₂, which should shift nothing, yet its vacuum step lies 0.26 ± 0.05 V from that of the stack with no layer, for an unknown cause. So the zero of these shifts is unsure by about that much, and those from the blank were mostly more negative than the measured ones.", "threshold_shift_of_all_cells_V": {"mean": -1.138, "standard_error": 0.086, "cells": 128, "mean_from_the_stack_with_no_layer": -0.874}, "r2SCAN": {"vacuum_step_hafnia_less_silica_eV": -1.317, "slab_gap_eV": 3.649, "highest_filled_state_shares": {"O": 0.93, "Si": 0.04, "Hf": 0.0, "Na": 0.01, "Ca": 0.02}, "lowest_empty_state_shares": {"O": 0.44, "Si": 0.01, "Hf": 0.53, "Na": 0.0, "Ca": 0.01}, "threshold_shift_V": -0.589, "largest_force_left_eV_per_angstrom": 0.117, "dopants": {"Ca": {"effective_coordination_number": 4.36, "oxygen_bond_angstrom": 2.324, "share_of_its_oxygens_on_Si": 0.62, "share_of_its_oxygens_on_Hf": 0.5}, "Na": {"effective_coordination_number": 4.01, "oxygen_bond_angstrom": 2.368, "share_of_its_oxygens_on_Si": 0.6, "share_of_its_oxygens_on_Hf": 0.5}}, "Si_O_Si_bridges": 40, "oxygens_on_one_Si": 16, "O_O_bonds": 0}, "structure_from_the_learned_potentials": {"cell_angstrom": [10.5, 10.5, 29.0], "elements": "O O O O O Si O Si O O O O Si O Si O Si O Si O O O O Si O Si Si Si O Si O O O Si O Si Si O Si Si O O Si O O Si O Si O O O O O O O Si Si O O O O Si O O O O O O Si O O Si O Hf O O O O Hf Hf O O Hf O O Hf O O Hf O Hf O O O O O Hf O Hf O O O O O O O Hf O O O Hf Hf Hf O O Hf O Hf Hf O O O Hf Hf Hf O O O O O O Hf Hf Hf O O Hf O O O O O O Hf Na O O O Ca O O O Na Ca Ca Ca O Ca Ca", "tags": "000101110101011001100000000101101110000000101101110011000101111110111101122221211211221121212222121122221221211221121212221111222112111211111212111111111111111", "positions_angstrom": [[1.98, 3.914, 8.127], [7.871, 2.614, 8.244], [5.545, 5.747, 6.749], [0.78, 7.814, 10.909], [4.013, 0.08, 6.168], [2.341, 6.955, 18.648], [3.861, 4.748, 10.808], [1.065, 6.324, 11.4], [9.98, 6.447, 5.367], [7.904, 3.998, 12.595], [4.756, 4.007, 8.516], [6.214, 8.718, 10.673], [0.583, 4.335, 8.856], [4.3, 1.995, 10.283], [3.418, 2.418, 14.667], [0.914, 9.46, 9.106], [7.845, 2.907, 6.629], [2.628, 1.302, 15.595], [1.086, 9.431, 10.738], [8.814, 4.104, 6.108], [8.344, 1.584, 5.794], [6.611, 7.559, 8.426], [1.002, 4.284, 5.713], [5.262, 9.753, 6.785], [1.362, 9.98, 6.592], [8.335, 0.04, 6.316], [10.143, 5.045, 6.207], [8.627, 2.432, 12.492], [5.351, 8.254, 6.161], [6.386, 9.066, 14.35], [7.772, 1.3, 13.222], [2.798, 0.661, 8.42], [0.342, 5.625, 12.61], [6.528, 7.639, 11.845], [0.354, 4.797, 15.955], [9.176, 7.733, 6.005], [5.084, 4.227, 6.947], [10.095, 8.07, 7.302], [2.203, 3.553, 6.538], [0.196, 9.522, 7.657], [6.27, 3.27, 6.379], [4.989, 9.603, 8.372], [2.805, 1.129, 9.991], [9.394, 0.018, 7.571], [8.552, 2.073, 10.869], [4.712, 3.563, 10.051], [2.123, 1.965, 6.234], [3.988, 6.351, 11.094], [7.38, 6.331, 11.412], [6.133, 3.825, 10.809], [6.756, 10.362, 6.656], [8.835, 9.25, 5.387], [7.258, 8.516, 12.988], [3.163, 1.955, 13.127], [10.26, 2.956, 9.029], [2.582, 0.539, 6.821], [6.294, 7.138, 6.878], [2.637, 10.157, 10.818], [7.734, 7.048, 6.197], [4.296, 7.247, 9.759], [8.465, 4.507, 9.999], [7.43, 4.725, 11.21], [5.089, 6.89, 12.236], [2.64, 6.57, 11.926], [0.241, 10.095, 11.908], [10.331, 5.324, 7.809], [1.736, 2.154, 10.48], [0.995, 5.194, 10.186], [8.755, 2.957, 9.538], [7.543, 9.653, 15.354], [3.7, 4.014, 6.13], [5.46, 8.332, 9.29], [5.702, 10.134, 19.374], [1.774, 7.359, 22.106], [5.272, 0.676, 23.633], [0.024, 0.99, 21.807], [5.271, 3.483, 23.571], [5.657, 4.621, 18.649], [8.775, 2.109, 22.1], [2.296, 4.713, 16.644], [0.086, 1.87, 17.859], [1.772, 0.677, 23.628], [3.613, 3.473, 19.447], [9.555, 7.584, 17.546], [5.276, 8.736, 23.579], [5.275, 7.36, 22.11], [2.16, 8.381, 14.894], [2.973, 0.394, 18.651], [3.525, 10.025, 23.205], [1.521, 7.541, 19.904], [0.026, 10.027, 23.203], [6.102, 7.599, 15.06], [3.524, 0.991, 21.813], [8.774, 5.924, 23.631], [5.269, 5.923, 23.633], [7.028, 8.768, 21.628], [1.621, 0.812, 17.208], [0.024, 6.243, 21.811], [7.935, 7.553, 16.066], [3.535, 8.027, 18.278], [1.772, 5.923, 23.626], [3.524, 6.244, 21.811], [1.77, 3.484, 23.566], [7.023, 6.244, 21.818], [5.214, 2.406, 19.969], [3.517, 3.513, 21.616], [0.021, 4.772, 23.195], [5.351, 7.5, 19.986], [0.024, 8.764, 21.625], [5.09, 9.805, 13.856], [10.463, 3.11, 19.445], [3.52, 4.773, 23.197], [5.273, 2.109, 22.104], [0.859, 4.626, 18.504], [2.684, 3.898, 14.861], [7.025, 10.026, 23.209], [7.206, 2.287, 17.599], [1.773, 2.108, 22.097], [7.068, 8.698, 19.518], [1.777, 8.734, 23.574], [8.772, 3.485, 23.569], [0.019, 3.514, 21.612], [0.626, 8.462, 16.03], [5.089, 6.42, 18.139], [10.193, 8.698, 19.352], [8.654, 9.867, 18.91], [7.022, 3.518, 21.618], [7.024, 0.994, 21.819], [8.776, 8.736, 23.583], [1.481, 6.737, 17.29], [6.736, 7.616, 17.787], [7.022, 4.774, 23.202], [7.102, 3.178, 19.256], [3.917, 9.541, 19.613], [8.794, 4.413, 18.801], [8.779, 0.677, 23.63], [9.829, 5.527, 17.493], [1.863, 2.516, 20.026], [5.007, 2.487, 14.838], [3.224, 5.606, 18.997], [3.006, 3.123, 17.598], [3.532, 8.767, 21.623], [0.946, 9.419, 17.931], [8.775, 7.363, 22.111], [2.378, 10.321, 13.522], [8.732, 7.487, 20.035], [0.13, 10.4, 15.756], [4.049, 5.891, 16.456], [3.887, 7.165, 14.458], [8.23, 5.598, 16.1], [10.038, 2.738, 13.162], [9.574, 7.842, 14.898], [6.106, 3.678, 16.227], [1.545, 3.302, 12.282], [9.562, 4.907, 14.151], [9.339, 10.043, 13.608], [8.737, 2.162, 20.039], [5.445, 1.383, 12.941], [8.636, 0.743, 17.034]]}, "structure_after_r2SCAN": {"cell_angstrom": [10.5, 10.5, 29.0], "elements": "O O O O O Si O Si O O O O Si O Si O Si O Si O O O O Si O Si Si Si O Si O O O Si O Si Si O Si Si O O Si O O Si O Si O O O O O O O Si Si O O O O Si O O O O O O Si O O Si O Hf O O O O Hf Hf O O Hf O O Hf O O Hf O Hf O O O O O Hf O Hf O O O O O O O Hf O O O Hf Hf Hf O O Hf O Hf Hf O O O Hf Hf Hf O O O O O O Hf Hf Hf O O Hf O O O O O O Hf Na O O O Ca O O O Na Ca Ca Ca O Ca Ca", "tags": "000101110101011001100000000101101110000000101101110011000101111110111101122221211211221121212222121122221221211221121212221111222112111211111212111111111111111", "positions_angstrom": [[1.98, 3.914, 8.127], [7.871, 2.614, 8.244], [5.545, 5.747, 6.749], [0.726, 7.798, 10.904], [4.013, 0.08, 6.168], [2.058, 6.743, 18.521], [3.794, 4.721, 10.767], [1.021, 6.309, 11.394], [9.98, 6.447, 5.367], [7.808, 3.885, 12.587], [4.756, 4.007, 8.516], [6.174, 8.663, 10.674], [0.583, 4.335, 8.856], [4.258, 1.968, 10.279], [3.271, 2.239, 14.587], [0.914, 9.46, 9.106], [7.845, 2.907, 6.629], [2.495, 1.098, 15.491], [1.051, 9.415, 10.734], [8.814, 4.104, 6.108], [8.344, 1.584, 5.794], [6.611, 7.559, 8.426], [1.002, 4.284, 5.713], [5.262, 9.753, 6.785], [1.362, 9.98, 6.592], [8.335, 0.04, 6.316], [10.143, 5.045, 6.207], [8.553, 2.326, 12.468], [5.351, 8.254, 6.161], [6.182, 8.965, 14.32], [7.681, 1.177, 13.15], [2.798, 0.661, 8.42], [0.328, 5.588, 12.609], [6.463, 7.563, 11.83], [0.097, 4.572, 15.864], [9.176, 7.733, 6.005], [5.084, 4.227, 6.947], [10.095, 8.07, 7.302], [2.203, 3.553, 6.538], [0.196, 9.522, 7.657], [6.27, 3.27, 6.379], [4.989, 9.603, 8.372], [2.765, 1.105, 9.997], [9.394, 0.018, 7.571], [8.527, 2.011, 10.837], [4.657, 3.533, 10.036], [2.123, 1.965, 6.234], [3.932, 6.319, 11.032], [7.352, 6.26, 11.46], [6.069, 3.791, 10.803], [6.756, 10.362, 6.656], [8.835, 9.25, 5.387], [7.136, 8.438, 13.002], [3.058, 1.787, 13.041], [10.26, 2.956, 9.029], [2.582, 0.539, 6.821], [6.294, 7.138, 6.878], [2.601, 10.13, 10.816], [7.734, 7.048, 6.197], [4.258, 7.225, 9.707], [8.437, 4.464, 10.029], [7.373, 4.655, 11.216], [5.03, 6.81, 12.182], [2.602, 6.566, 11.89], [0.184, 10.073, 11.892], [10.331, 5.324, 7.809], [1.692, 2.136, 10.458], [0.967, 5.195, 10.179], [8.756, 2.931, 9.538], [7.338, 9.504, 15.35], [3.7, 4.014, 6.13], [5.439, 8.315, 9.274], [5.405, 9.932, 19.213], [1.475, 7.172, 21.968], [4.973, 0.489, 23.496], [-0.275, 0.802, 21.67], [4.972, 3.296, 23.434], [5.396, 4.441, 18.521], [8.476, 1.922, 21.963], [2.041, 4.508, 16.523], [-0.165, 1.691, 17.718], [1.473, 0.489, 23.491], [3.313, 3.263, 19.321], [9.298, 7.39, 17.44], [4.976, 8.549, 23.442], [4.976, 7.173, 21.973], [1.96, 8.185, 14.808], [2.686, 0.196, 18.536], [3.226, 9.838, 23.068], [1.219, 7.322, 19.766], [-0.273, 9.84, 23.066], [5.862, 7.483, 14.977], [3.224, 0.803, 21.676], [8.475, 5.737, 23.493], [4.97, 5.735, 23.496], [6.729, 8.581, 21.491], [1.384, 0.648, 17.061], [-0.275, 6.055, 21.674], [7.707, 7.386, 15.98], [3.247, 7.819, 18.152], [1.473, 5.736, 23.489], [3.224, 6.056, 21.673], [1.471, 3.296, 23.429], [6.724, 6.057, 21.681], [4.918, 2.208, 19.829], [3.218, 3.326, 21.479], [-0.278, 4.585, 23.058], [5.06, 7.312, 19.853], [-0.276, 8.576, 21.488], [4.933, 9.74, 13.777], [10.171, 2.91, 19.31], [3.221, 4.586, 23.06], [4.974, 1.922, 21.967], [0.586, 4.447, 18.41], [2.461, 3.69, 14.747], [6.726, 9.839, 23.072], [6.94, 2.12, 17.454], [1.474, 1.921, 21.96], [6.78, 8.513, 19.384], [1.478, 8.547, 23.437], [8.474, 3.298, 23.432], [-0.28, 3.327, 21.475], [0.419, 8.278, 15.918], [4.822, 6.229, 18.011], [9.904, 8.522, 19.215], [8.363, 9.674, 18.762], [6.723, 3.33, 21.481], [6.725, 0.807, 21.682], [8.476, 8.548, 23.445], [1.212, 6.537, 17.152], [6.471, 7.409, 17.669], [6.723, 4.587, 23.065], [6.808, 2.977, 19.115], [3.628, 9.341, 19.477], [8.514, 4.208, 18.661], [8.48, 0.49, 23.493], [9.567, 5.324, 17.389], [1.567, 2.311, 19.899], [4.853, 2.386, 14.759], [2.944, 5.392, 18.856], [2.68, 2.9, 17.48], [3.234, 8.58, 21.486], [0.675, 9.245, 17.817], [8.476, 7.175, 21.973], [2.283, 10.164, 13.506], [8.441, 7.31, 19.904], [-0.039, 10.222, 15.606], [3.798, 5.695, 16.327], [3.681, 6.963, 14.351], [7.977, 5.435, 15.969], [9.945, 2.667, 13.149], [9.364, 7.642, 14.794], [6.028, 3.631, 16.052], [1.455, 3.21, 12.312], [9.402, 4.899, 14.048], [9.199, 9.873, 13.52], [8.447, 1.962, 19.9], [5.329, 1.295, 12.858], [8.387, 0.594, 16.906]]}, "run_times": ["melt and quench of 2 cells with the learned potential PET-MAD, 64 runs (159 atoms): 2,047 to 5,089 s each on 4 vCPUs (AMD EPYC, Intel Xeon).", "r²SCAN relaxation, 128 runs (159 atoms): 94 to 1,174 s each on 16 vCPUs (AMD EPYC, Intel Xeon).", "HSE06 single point, 4 runs (159 atoms): 416 to 817 s each on 16 vCPUs (AMD EPYC, Intel Xeon)."]}